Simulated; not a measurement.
{"material": "amorphous C₅₇H₄₃ at 2.481 g/cm³", "family": "covalent amorphous films", "design": {"base": "C", "second": "H", "second_percent": 43, "third": null, "third_percent": 0, "fourth": null, "fourth_percent": 0, "packing": 102}, "nominal_atomic_percent": {"C": 57.0, "H": 43.0}, "method": "One cell of this glass, which learned potentials quenched from the melt and DFT then relaxed. One cell's values scatter about the glass's. Springs hindered gas molecules from forming while it was hot, and where there is Si they also hinder any O from bonding to C or H. The density is an input. So fast a quench leaves far more dangling bonds than a real film has, and the composition may really crystallise or unmix. VASP then calculated the cells in r²SCAN+rVV10 at one k-point, without spin. A cell counts as relaxed if no force is over 0.15 eV/Å. A learned potential proposes how the ions follow a strain or a field, and directions in which it slides are pinned. That can leave one cell's modulus a fifth too high. The moduli are Voigt's averages, an upper bound. Neighbours are counted within 0.4 Å of the sum of their covalent radii but not across four-membered rings, and their means are over the atoms other than hydrogen. The mean bond length averages each kind of bond's median, and leaves out bonds to hydrogen. The formation energy is from the elements' crystals and molecules, whose runs had their own cutoff and k-meshes, with no correction. The electrons' responses are plain r²SCAN's. The spectrum is of independent electrons on a finer mesh, with the empty bands raised by HSE06's shift. The index is at 633 nm, from ε∞ in a finite field, with that spectrum's dispersion. A defect's absorption can pull a cell's index below √ε∞.", "check_against_measurements": {"summary": "Against measurements on deposited films, at their measured densities, this method's mean error, and its root-mean-square error in a change, were: Young's modulus 15% high and 31% (9 cases, and 4 with no value); index 31% high and 76% (10 cases, and 7 with no value); dielectric constant κ 4% low and 23% (13 cases, and 1 with no value). Over amorphous materials of all sorts, they were 1% high and 2% for 50 bond lengths, and 1% high and 13% for 53 coordination numbers. The index did no better than predicting no change. No formation energy or thermal conductivity was compared.", "properties": {"Young's modulus": {"bar": "missed, with an error in a change of 31%, against a bar of 22% and 143% for predicting no change", "least_change_taken_as_resolved": "37%"}, "dielectric constant κ": {"bar": "missed, with an error in a change of 23%, against a bar of 15% and 40% for predicting no change", "least_change_taken_as_resolved": "27%"}, "mean bond length": {"bar": "missed, with an error in a change of 2.7% among films, against a bar of 2% and 22% for predicting no change", "least_change_taken_as_resolved": "4%"}, "mean coordination number": {"bar": "missed, with an error in a change of 13% (15% among films), against a bar of 10% and 69% for predicting no change", "least_change_taken_as_resolved": "17%"}}, "failed": {"refractive index": "an error in a change of 76%, against a bar of 3.5% and 18% for predicting no change"}}, "atoms_in_the_cell": {"C": 82, "H": 62}, "density_g_per_cm3": 2.481, "youngs_modulus_gpa": 415.0, "mean_coordination": 3.793, "mean_bond_length_angstrom": 1.501, "formation_energy_ev_per_atom": 0.223, "pressure_gpa": 31.341, "bulk_modulus_gpa": 272.83, "shear_modulus_gpa": 166.468, "hse06_gap_between_levels_at_gamma_ev": 0.449, "failures": ["It gave no response to a field. Its gap in r²SCAN is under 0.25 eV, which is too narrow for a finite field."], "structure_from_the_learned_potential": {"cubic_cell_side_angstrom": 8.883, "positions_angstrom": {"C": [[2.115, 0.199, 6.74], [5.377, 7.423, 6.443], [6.772, 5.716, 3.894], [5.346, 2.022, 4.236], [1.152, 3.058, 8.847], [4.852, 3.602, 5.801], [7.341, 7.138, 1.72], [2.333, 2.529, 6.308], [0.904, 2.929, 3.767], [3.541, 2.388, 0.089], [0.157, 6.084, 7.486], [6.379, 1.702, 0.285], [1.34, 3.65, 1.366], [2.236, 6.277, 6.157], [2.435, 4.928, 5.848], [2.077, 1.881, 8.617], [5.607, 3.231, 2.094], [4.202, 6.445, 8.405], [6.271, 8.134, 2.159], [2.899, 4.6, 4.496], [3.669, 0.606, 3.352], [7.38, 4.887, 2.798], [5.545, 5.514, 1.406], [2.111, 1.526, 7.189], [2.448, 3.182, 4.038], [5.109, 0.754, 3.623], [2.197, 3.853, 6.683], [7.912, 6.637, 7.861], [6.814, 0.849, 6.922], [1.612, 0.632, 0.439], [0.848, 7.953, 4.411], [5.36, 5.604, 4.463], [0.623, 8.748, 8.497], [2.925, 2.178, 5.029], [1.315, 6.806, 7.069], [4.544, 4.347, 4.456], [2.68, 0.77, 4.488], [0.163, 4.647, 7.298], [8.063, 2.799, 1.88], [6.833, 2.24, 4.389], [2.942, 8.708, 5.59], [7.591, 8.848, 5.949], [6.049, 8.497, 3.674], [2.111, 5.57, 3.567], [6.191, 0.447, 8.28], [3.254, 1.634, 2.338], [8.368, 7.591, 3.985], [2.664, 8.487, 0.765], [4.371, 7.623, 7.515], [8.01, 3.827, 7.911], [2.877, 7.244, 5.199], [7.816, 1.964, 0.666], [7.021, 3.528, 2.395], [4.431, 2.241, 5.409], [5.161, 6.667, 0.584], [0.497, 3.008, 2.346], [4.117, 0.031, 0.709], [3.303, 3.02, 2.846], [1.282, 0.473, 3.97], [6.25, 3.586, 6.281], [1.35, 8.166, 7.383], [4.925, 7.851, 1.491], [7.034, 5.664, 1.574], [4.113, 1.475, 1.143], [7.394, 8.742, 4.407], [7.913, 6.298, 4.686], [2.777, 3.994, 1.763], [8.567, 2.843, 8.643], [4.717, 0.027, 8.209], [7.315, 3.124, 5.435], [4.732, 3.263, 3.35], [2.017, 7.043, 3.992], [7.831, 1.217, 3.931], [6.65, 4.018, 7.467], [8.55, 7.431, 2.5], [0.371, 1.59, 4.348], [3.687, 3.817, 0.604], [5.115, 4.142, 1.014], [2.695, 5.439, 2.202], [1.463, 4.158, 7.879], [5.486, 1.882, 1.454], [5.33, 6.065, 5.886]], "H": [[8.285, 1.016, 0.846], [3.18, 6.302, 8.714], [0.064, 8.377, 2.145], [7.526, 1.612, 7.19], [0.81, 7.94, 5.476], [8.116, 2.708, 6.028], [0.228, 7.993, 0.266], [7.743, 4.021, 4.992], [6.309, 7.506, 6.941], [8.456, 4.876, 2.932], [3.495, 8.524, 2.953], [4.782, 6.28, 3.839], [6.043, 1.368, 6.403], [7.583, 7.463, 0.726], [1.885, 5.006, 8.403], [1.073, 0.928, 1.33], [7.829, 1.189, 2.845], [8.6, 0.336, 6.029], [2.108, 5.992, 1.468], [7.654, 6.477, 5.704], [5.493, 7.69, 4.11], [6.033, 6.935, 0.016], [6.712, 0.154, 1.77], [6.164, 5.574, 6.327], [8.766, 5.626, 4.74], [5.985, 4.677, 7.981], [3.398, 7.773, 7.147], [0.171, 4.474, 6.224], [7.06, 6.028, 8.026], [3.657, 5.904, 2.219], [6.073, 2.475, 8.47], [2.45, 7.541, 3.142], [0.855, 4.632, 1.201], [5.355, 8.24, 5.745], [4.439, 5.63, 6.289], [4.459, 5.541, 7.879], [6.755, 8.548, 8.754], [4.216, 0.782, 7.629], [4.29, 7.453, 2.272], [7.586, 5.248, 0.741], [6.965, 2.963, 3.564], [2.232, 1.475, 2.098], [3.866, 6.949, 4.954], [7.799, 7.684, 7.928], [5.149, 5.674, 2.391], [4.552, 1.534, 6.206], [1.307, 0.438, 2.894], [2.429, 8.09, 1.742], [8.719, 0.492, 8.112], [6.543, 6.582, 3.317], [0.41, 3.701, 4.361], [5.62, 1.163, 2.406], [7.696, 7.859, 6.308], [4.255, 3.971, 6.619], [2.481, 7.651, 0.123], [0.433, 1.69, 5.424], [3.436, 4.458, 8.674], [3.962, 0.027, 5.849], [4.127, 2.368, 8.062], [5.717, 3.847, 0.2], [1.116, 5.145, 3.557], [0.438, 6.693, 2.295]]}}, "structure_relaxed_by_dft": {"cubic_cell_side_angstrom": 8.883, "positions_angstrom": {"C": [[2.108, 0.206, 6.762], [5.389, 7.434, 6.437], [6.775, 5.717, 3.89], [5.343, 2.008, 4.253], [1.154, 3.061, 8.84], [4.85, 3.638, 5.793], [7.337, 7.133, 1.716], [2.329, 2.534, 6.32], [0.9, 2.928, 3.773], [3.547, 2.374, 0.106], [0.152, 6.085, 7.52], [6.382, 1.713, 0.261], [1.33, 3.65, 1.361], [2.215, 6.278, 6.159], [2.421, 4.932, 5.835], [2.085, 1.884, 8.633], [5.615, 3.241, 2.085], [4.208, 6.435, 8.387], [6.265, 8.135, 2.158], [2.904, 4.602, 4.488], [3.665, 0.597, 3.388], [7.394, 4.889, 2.788], [5.552, 5.514, 1.4], [2.115, 1.526, 7.205], [2.444, 3.183, 4.04], [5.058, 0.705, 3.771], [2.19, 3.855, 6.677], [7.892, 6.636, 7.869], [6.824, 0.834, 6.911], [1.593, 0.636, 0.457], [0.849, 7.943, 4.403], [5.351, 5.625, 4.442], [0.61, 8.742, 8.516], [2.921, 2.185, 5.037], [1.32, 6.803, 7.104], [4.541, 4.36, 4.446], [2.663, 0.778, 4.506], [0.163, 4.656, 7.302], [8.061, 2.779, 1.875], [6.824, 2.224, 4.407], [2.927, 8.715, 5.602], [7.616, 8.832, 5.95], [6.045, 8.489, 3.687], [2.116, 5.569, 3.559], [6.194, 0.449, 8.276], [3.278, 1.624, 2.352], [8.372, 7.579, 3.978], [2.654, 8.488, 0.792], [4.384, 7.619, 7.513], [8.013, 3.818, 7.905], [2.86, 7.254, 5.196], [7.824, 1.944, 0.649], [7.037, 3.529, 2.366], [4.42, 2.268, 5.429], [5.165, 6.667, 0.575], [0.522, 2.956, 2.338], [4.112, 0.026, 0.71], [3.31, 3.015, 2.849], [1.269, 0.473, 3.983], [6.253, 3.614, 6.277], [1.358, 8.164, 7.417], [4.918, 7.842, 1.485], [7.041, 5.655, 1.567], [4.129, 1.466, 1.157], [7.403, 8.727, 4.409], [7.921, 6.287, 4.685], [2.768, 3.992, 1.758], [8.571, 2.827, 8.624], [4.716, 0.021, 8.212], [7.308, 3.135, 5.433], [4.737, 3.26, 3.342], [2.024, 7.044, 3.98], [7.83, 1.217, 3.956], [6.647, 4.024, 7.468], [8.554, 7.436, 2.484], [0.362, 1.595, 4.37], [3.686, 3.81, 0.608], [5.108, 4.142, 1.017], [2.688, 5.442, 2.188], [1.461, 4.166, 7.876], [5.514, 1.871, 1.466], [5.307, 6.082, 5.865]], "H": [[8.272, 0.982, 0.827], [3.184, 6.269, 8.688], [0.046, 8.393, 2.135], [7.508, 1.625, 7.17], [0.808, 7.907, 5.465], [8.109, 2.732, 6.033], [0.221, 7.979, 0.287], [7.733, 4.022, 4.965], [6.326, 7.511, 6.929], [8.467, 4.905, 2.923], [3.496, 8.517, 2.988], [4.76, 6.295, 3.816], [6.048, 1.328, 6.365], [7.565, 7.446, 0.71], [1.898, 5.018, 8.384], [1.046, 0.956, 1.345], [7.843, 1.236, 2.858], [8.617, 0.336, 6.02], [2.085, 5.984, 1.454], [7.649, 6.471, 5.707], [5.523, 7.651, 4.108], [6.031, 6.938, 0.002], [6.721, 0.137, 1.758], [6.106, 5.553, 6.324], [8.763, 5.603, 4.748], [5.986, 4.676, 7.996], [3.417, 7.765, 7.124], [0.16, 4.516, 6.22], [7.047, 6.007, 7.996], [3.644, 5.922, 2.184], [6.098, 2.495, 8.453], [2.458, 7.528, 3.128], [0.827, 4.633, 1.217], [5.358, 8.271, 5.762], [4.399, 5.674, 6.253], [4.492, 5.539, 7.856], [6.755, 8.555, 8.764], [4.213, 0.769, 7.617], [4.286, 7.445, 2.27], [7.595, 5.257, 0.718], [6.966, 2.925, 3.555], [2.255, 1.455, 2.11], [3.856, 6.959, 4.977], [7.758, 7.68, 7.926], [5.167, 5.675, 2.388], [4.544, 1.582, 6.248], [1.286, 0.46, 2.902], [2.433, 8.141, 1.788], [8.696, 0.469, 8.119], [6.561, 6.585, 3.326], [0.402, 3.717, 4.357], [5.83, 1.231, 2.271], [7.748, 7.848, 6.317], [4.26, 4.006, 6.618], [2.477, 7.622, 0.187], [0.421, 1.715, 5.444], [3.439, 4.447, 8.673], [3.947, 0.039, 5.862], [4.137, 2.35, 8.079], [5.7, 3.835, 0.2], [1.121, 5.141, 3.55], [0.451, 6.708, 2.26]]}}, "run_times": ["melt and quenches on learned NEPs in LAMMPS, and an anneal on PET-MAD-S 1.6, 6 runs (144 to 145 atoms): 8,460 to 9,358 s each on 4 vCPUs (AMD EPYC).", "r²SCAN+rVV10 relaxation in VASP, 6 runs (144 to 145 atoms): 347 to 1,124 s each on 16 vCPUs (AMD EPYC, Intel Xeon).", "r²SCAN response to a field in VASP, with no result, 3 runs: 50 to 1,483 s each on 16 vCPUs (Intel Xeon).", "r²SCAN+rVV10 elastic constants in VASP, 6 runs (144 to 145 atoms): 458 to 1,084 s each on 16 vCPUs (AMD EPYC, Intel Xeon).", "HSE06 levels in VASP, 4 runs (144 atoms): 82 to 619 s each on 16 vCPUs (AMD EPYC).", "r²SCAN optical spectrum in VASP, 4 runs (144 atoms): 226 to 545 s each on 16 vCPUs (AMD EPYC, Intel Xeon).", "r²SCAN response to a field in VASP (144 atoms): 1,160 s on 16 vCPUs (AMD EPYC).", "a step, with no result: 742 s on 16 vCPUs (AMD EPYC)."]}